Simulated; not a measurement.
{"series": "Exchange of hydroxide, oxide or water for L, with a charge of 0, to give Ru(VI) with 1 × L, at a net charge of 0", "what_changes": "the ligand L", "about": "These values are gathered from the members' own records, and the series may have further members that aren't given here. A pair of members is compared in the methods that have both. The methods disagree on it if two put it in opposite orders, each by more than any stated margin, and it's otherwise too close to tell if one is within that margin. Signs are counted likewise. A percentage is null where the mean size is within the margin. Agreement between methods doesn't show that they're right.", "quantities": [{"quantity": "log₁₀ K of exchange, with 12 outer waters", "methods_and_checks": ["Single points in def2-TZVPD and SMD water, with any CCSD(T) in a local approximation (DLPNO) and near its basis limit, on B3LYP-D4's structures and vibrations of the lowest forms that a learned potential proposed, at 25 °C. Any CCSD(T) has ωB97M-V's outer waters. All methods share their arrangements, which scatter by about 6 kJ/mol a solute, so small differences between members may be chance. We found too few measured constants of this sort to check it. As a rough guide, this is the check of our binding constants. Against 553 binding constants that were measured, or follow from measured constants, ωB97M-V's values with 12 outer waters were 2.5 powers of ten off on average (50% of their mean size), with a mean error of +1.8.", {"for": ["phosphate, as H₃PO₄"], "about": "The local approximation can err more for a metal's oxo ions than for other species. On seven such reactions it was within 0.04 eV of canonical CCSD(T) for four, and off by 1.0, 2.2 and 2.3 powers of ten for the rest, the last being for HMnO₄'s pKa with no outer waters, which it puts at −2.0 against the canonical −4.3 (about 50% off)."}], "members": [{"member": "L-tartrate, as C₄H₆O₆", "note": "[RuO(OH)₄] + C₄H₆O₆ ⇌ [RuO₂(C₄H₄O₆)(H₂O)] + 2 H₂O. Its record lists a doubt.", "ωB97M-V": 3.7, "PBE0-D3(BJ)": 6.4, "r²SCAN-D4": 4.3}, {"member": "acetate, as C₂H₄O₂", "note": "[RuO(OH)₄] + C₂H₄O₂ ⇌ [RuO₂(C₂H₃O₂)(OH)(H₂O)] + H₂O. Its record lists a doubt.", "ωB97M-V": 3.8, "PBE0-D3(BJ)": 4.7, "r²SCAN-D4": 3.7}, {"member": "citrate, as C₆H₈O₇", "note": "[RuO(OH)₄] + C₆H₈O₇ ⇌ [RuO₂(C₆H₆O₇)(H₂O)] + 2 H₂O. Its record lists a doubt.", "ωB97M-V": 6.4, "PBE0-D3(BJ)": 8.7, "r²SCAN-D4": 6.2}, {"member": "fluoride, as HF", "note": "[RuO(OH)₄] + HF ⇌ [RuO₂F(OH)(H₂O)] + H₂O. Its record lists a doubt.", "ωB97M-V": -0.1, "PBE0-D3(BJ)": 1.6, "r²SCAN-D4": -0.3}, {"member": "glycinate, as C₂H₅NO₂", "note": "[RuO(OH)₄] + C₂H₅NO₂ ⇌ [RuO₃(C₂H₅NO₂)(H₂O)] + H₂O. Its record lists a doubt.", "ωB97M-V": 2.5, "PBE0-D3(BJ)": 5.5, "r²SCAN-D4": 2.8}, {"member": "malonate, as C₃H₄O₄", "note": "[RuO(OH)₄] + C₃H₄O₄ ⇌ [RuO₂(C₃H₃O₄)(OH)(H₂O)] + H₂O. Its record lists a doubt.", "ωB97M-V": 2.5, "PBE0-D3(BJ)": 4.7, "r²SCAN-D4": 3.1}, {"member": "oxalate, as C₂H₂O₄", "note": "[RuO(OH)₄] + C₂H₂O₄ ⇌ [RuO₂(C₂O₄)(H₂O)] + 2 H₂O. Its record lists a doubt.", "ωB97M-V": 1.7, "PBE0-D3(BJ)": 4.7, "r²SCAN-D4": 2.2}, {"member": "peroxide, as H₂O₂", "note": "[RuO(OH)₄] + H₂O₂ ⇌ [RuO(O₂)(OH)₂(H₂O)] + H₂O. For a cluster of [RuO(O₂)(OH)₂(H₂O)]: Its O₂ has a spin population of 1.0 in ωB97M-V, and so is largely a radical. The centre's oxidation state is only formal. Its record lists a doubt.", "ωB97M-V": 11.1, "PBE0-D3(BJ)": 11.2, "r²SCAN-D4": 4.5}, {"member": "phosphate, as H₃PO₄", "note": "[RuO(OH)₄] + H₃PO₄ ⇌ [RuO₂(H₂PO₄)(OH)(H₂O)] + H₂O. For a cluster of [RuO₂(H₂PO₄)(OH)(H₂O)]: Its closed shell is unstable: letting the spins polarise lowers PBE0's energy by 0.06 eV in a small basis, but the energies are the closed shell's. Its record lists a doubt.", "PBE0-D3(BJ)": -0.6, "r²SCAN-D4": -2.8}]}, {"quantity": "log₁₀ K of exchange, with no outer waters", "methods_and_checks": ["Single points in def2-TZVPD and SMD water, with any CCSD(T) in a local approximation (DLPNO) and near its basis limit, on B3LYP-D4's structures and vibrations of the lowest forms that a learned potential proposed, at 25 °C. Each species' form was chosen by ωB97M-V, allowing for outer waters, and so needn't be its lowest without them, or in another method. We found too few measured constants of this sort to check it. As a rough guide, this is the check of our binding constants. Against 553 binding constants that were measured, or follow from measured constants, ωB97M-V's values with no outer waters were 9.3 powers of ten off on average (185% of their mean size), with a mean error of +9.3.", {"for": ["phosphate, as H₃PO₄"], "about": "The local approximation can err more for a metal's oxo ions than for other species. On seven such reactions it was within 0.04 eV of canonical CCSD(T) for four, and off by 1.0, 2.2 and 2.3 powers of ten for the rest, the last being for HMnO₄'s pKa with no outer waters, which it puts at −2.0 against the canonical −4.3 (about 50% off)."}]}, {"quantity": "the product's shortest bond from the centre to that ligand, in Å", "methods_and_checks": ["B3LYP-D4 in C-PCM water, with no outer waters. Each species' form was chosen by ωB97M-V, allowing for outer waters, and so needn't be its lowest without them, or in another method."], "members": [{"member": "L-tartrate, as C₄H₆O₆", "note": "In [RuO₂(C₄H₄O₆)(H₂O)].", "B3LYP-D4": 1.868}, {"member": "acetate, as C₂H₄O₂", "note": "In [RuO₂(C₂H₃O₂)(OH)(H₂O)].", "B3LYP-D4": 2.013}, {"member": "citrate, as C₆H₈O₇", "note": "In [RuO₂(C₆H₆O₇)(H₂O)].", "B3LYP-D4": 1.866}, {"member": "fluoride, as HF", "note": "In [RuO₂F(OH)(H₂O)].", "B3LYP-D4": 1.933}, {"member": "glycinate, as C₂H₅NO₂", "note": "In [RuO₃(C₂H₅NO₂)(H₂O)].", "B3LYP-D4": 2.088}, {"member": "malonate, as C₃H₄O₄", "note": "In [RuO₂(C₃H₃O₄)(OH)(H₂O)].", "B3LYP-D4": 1.998}, {"member": "oxalate, as C₂H₂O₄", "note": "In [RuO₂(C₂O₄)(H₂O)].", "B3LYP-D4": 1.935}, {"member": "peroxide, as H₂O₂", "note": "In [RuO(O₂)(OH)₂(H₂O)]. For [RuO(O₂)(OH)₂(H₂O)]: Its O₂ has a spin population of 1.0 in ωB97M-V, and so is largely a radical. The centre's oxidation state is only formal.", "B3LYP-D4": 2.017}, {"member": "phosphate, as H₃PO₄", "note": "In [RuO₂(H₂PO₄)(OH)(H₂O)]. For [RuO₂(H₂PO₄)(OH)(H₂O)]: Its closed shell is unstable: letting the spins polarise lowers PBE0's energy by 0.06 eV in a small basis, but the energies are the closed shell's.", "B3LYP-D4": 2.0}]}]}